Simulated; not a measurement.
{"formula": "As2Se3", "space_group": "Pnma", "property": "surface energy and band edges", "of": {"face": "(2 0 1)", "termination": "Se, with As3Se3 at 1.41 Å beneath it as cut"}, "method": {"name": "r²SCAN+rVV10 on a slab, with HSE06 for the band edges that are marked so", "program": "dft", "known_error": "In our tests on ten faces, ionisation energies were on average 0.4 eV off in HSE06 and 0.8 in r²SCAN, and up to 1.1 and 1.7 too low (MgO), and seven faces' affinities 0.3 and 0.4 eV off on average, and up to 0.9 and 1.2; the surface energy is untested."}, "notes": ["The band edges are the crystal's own, and leave out the face's states in the gap.", "Layers, chains or molecules can stay where the learned potential left them, with forces under the limit, so the outer atoms' moves are unsure.", "The cut parts a slightly buckled plane of atoms, and a face that ends in the whole plane can have very different values.", "The cut breaks 4.2 As–Se (2.78 Å) bonds per nm², for the two new faces together.", "The slab is bare and stoichiometric. A learned potential (PET-OMat) chose its cut and starting positions, from which r²SCAN+rVV10 relaxed it, with its middle held. A reconstruction may have been missed."], "caution": "Some of these results are doubtful; see the notes after them.", "values": {"surface_energy_J_per_m2": 0.24, "ionisation_energy_eV": 5.37, "electron_affinity_eV": 4.48, "ionisation_energy_hse06_eV": 5.56, "electron_affinity_hse06_eV": 4.28, "gap_at_face_eV": 0.73, "filled_surface_states_above_valence_top_eV": 0.16, "tensile_surface_stress_averaged_over_directions_N_per_m": 0.3, "outer_atoms_move_out_from_slab_middle_A": {"Se": -0.15}}, "structure": {"cell": {"a": 11.735, "b": 3.711, "c": 11.447}, "sites": [["As", "4c", 0.0521, 0.25, 0.1738], ["As", "4c", 0.3696, 0.25, 0.9599], ["Se", "4c", 0.0564, 0.25, 0.6239], ["Se", "4c", 0.2081, 0.25, 0.313], ["Se", "4c", 0.3675, 0.25, 0.5557]], "relaxed_in": "r²SCAN+rVV10", "starting_structure": "a calculated one from the Open Quantum Materials Database", "slab": {"atoms": 80, "thickness_A": 20.9, "surface_cell": {"a": 3.71, "b": 25.73, "gamma": 90.0}}}, "ground_state": {"method": "r²SCAN+rVV10", "program": "dft", "energy_above_hull_meV_per_atom": 34, "magnetic_order": "none"}, "notes_on_the_results": {"notes": ["Relaxing moves Se atoms by up to 1.1 Å, so the values are of a face that has rearranged, and may no longer end as it was cut.", "The remaining notes are on the crystal's structure and ground state.", "The crystal lies 34 meV per atom above another structure of this formula, a measured one (COD 9011471) in space group P2_1/c, whose strongest bonds, judged by their lengths, form layers.", "At its size, the gap in r²SCAN+rVV10 is typically 20 to 40% too narrow, by our tests, and can be under half the real one."]}, "run_times": {"this_property": ["The learned potential PET-OMat, first guess at the structure, which DFT may not use (20 atoms): 10 s on 4 vCPUs (AMD EPYC).", "The learned potential PET-OMat, screening and relaxations of candidate slabs, 4 runs: from 64 s (at most 128 atoms, 1 face) to 15 min (at most 128 atoms, 13 faces) on 16 vCPUs (AMD EPYC), summing to 23 min.", "r²SCAN+rVV10 relaxation in a fixed cell, 6 runs (cell with vacuum): from 15 s (20 atoms, 12 k-points, 6 steps) to 3.5 min (60 atoms, 6 k-points, 10 steps) on 16 vCPUs, summing to 10 min.", "r²SCAN+rVV10 single point, 2 runs (20 atoms, cell with vacuum): 30 s (10 k-points) and 47 s (24 k-points) on 4 vCPUs (Intel Xeon).", "r²SCAN+rVV10 single point, 10 runs: from 11 s (20 atoms, 80 k-points) to 2.3 min (60 atoms, 16 k-points, cell with vacuum) on 16 vCPUs, summing to 7.7 min.", "r²SCAN+rVV10 single point with band energies, 3 runs (cell with vacuum): from 1.7 min (40 atoms, 24 k-points, bands at 21 k-points) to 2.5 min (80 atoms, 16 k-points, bands at 15 k-points) on 16 vCPUs, summing to 6.1 min.", "r²SCAN+rVV10 single point with band energies, 2 runs (20 atoms, bands at 1 k-point): 29 s (32 k-points) and 36 s (48 k-points) on 4 vCPUs (Intel Xeon).", "HSE06 single point with band energies (20 atoms, 32 k-points, bands at 4 k-points): 58 s on 32 vCPUs (AMD EPYC).", "HSE06 single point, 3 runs (cell with vacuum): from 48 s (20 atoms, 10 k-points) to 9.2 min (60 atoms, 5 k-points) on 16 vCPUs, summing to 13 min.", "Together these used 17 vCPU-hours.", "These runs were for 3 cuts of its faces together."]}}